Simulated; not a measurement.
{"formula": "ScNi2B2C", "space_group": "I4/mmm", "property": "electric field gradients and quadrupole couplings", "method": {"name": "r²SCAN", "program": "our DFT code", "known_error": "In our tests on 74 crystals, 83 quadrupole couplings of various elements lay typically 10% from the measured ones, and within 25% four times in five, though small ones can be far off."}, "notes": ["The gradients are for atoms at rest. Vzz is the tensor's principal value of largest size. A coupling is the size of eQVzz/h, for the isotope's tabulated quadrupole moment Q (Stone, IAEA, INDC(NDS)-0833, 2021).", "The gradient at Ni is less sure than the known error says. In our repeats of gradients over 0.3 × 10²¹ V/m² that passed our other checks, our DFT code's and VASP's sizes differed by over a quarter at 17 of 48 sites of Ni and 12 of 44 of Ir, against 4% of all others."], "caution": "Some of these results are doubtful; see the notes after them.", "structure": {"cell": {"a": 3.363, "c": 10.609}, "sites": [["Sc", "2a", 0, 0, 0], ["Ni", "4d", 0, 0.5, 0.25], ["B", "4e", 0, 0, 0.3605], ["C", "2b", 0, 0, 0.5]], "relaxed_in": "r²SCAN", "starting_structure": "a calculated one, made by putting other elements into a structure from the Materials Project or the Crystallography Open Database and relaxing it with the learned potential PET-OMat"}, "values": {"sites": {"Sc": {"Vzz_1e21_V_per_m2": 3.07, "asymmetry": 0.0, "isotope": "45Sc", "quadrupole_coupling_size_MHz": 16.4, "highest_NQR_line_MHz": 3.51}, "Ni": {"Vzz_1e21_V_per_m2": 2.88, "asymmetry": 0.0, "isotope": "61Ni", "quadrupole_coupling_size_MHz": 11.3, "highest_NQR_line_MHz": 5.64}, "B": {"Vzz_1e21_V_per_m2": -1.47, "asymmetry": 0.0, "Vzz_axis": "along c (towards a neighbouring C)", "isotope": "11B", "quadrupole_coupling_size_MHz": 1.45, "highest_NQR_line_MHz": 0.723}, "C": {"Vzz_1e21_V_per_m2": -2.19, "asymmetry": 0.0}}}, "ground_state": {"method": "r²SCAN", "program": "our DFT code", "energy_above_hull_meV_per_atom": 0, "magnetic_order": "none"}, "notes_on_the_results": {"notes": ["By Löwdin's projections, B's p orbital along the axis of Vzz holds 0.98 electrons, and the two across it 0.89 each on average. These counts move charge from anions to cations, so they compare only between sites with like neighbours, and to about 0.03 electron. In our tests an imbalance of under 0.2 electron followed the gradient poorly.", "At Sc, Ni and C, a coarser mesh of k-points may change the gradient by up to a quarter, or by 0.04 × 10²¹ V/m² where it is small."]}, "run_times": {"this_property": ["Our DFT code, r²SCAN single point with electric field gradients (6 atoms, 6,561 k-points): 8 s on 16 vCPUs (AMD EPYC).", "Our DFT code, r²SCAN single point with electric field gradients (6 atoms, 3,087 k-points): 13 s on 4 vCPUs (AMD EPYC).", "Our DFT code, r²SCAN single point (6 atoms, 1,728 k-points): 15 s on 4 vCPUs (AMD EPYC).", "Together these used 4.0 vCPU-minutes."]}}